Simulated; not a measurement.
{"formula": "HoAgSe2", "space_group": "I4_1md", "property": "electric field gradients and quadrupole couplings", "method": {"name": "r²SCAN", "program": "our DFT code", "known_error": "In our tests on 74 crystals, 83 quadrupole couplings of various elements lay typically 10% from the measured ones, and within 25% four times in five, though small ones can be far off."}, "notes": ["The gradients are for atoms at rest. Vzz is the tensor's principal value of largest size. A site's number counts its element's sites in the structure's order.", "The remaining notes are on the crystal's structure and ground state.", "A real form can lie above another if it is made at high pressure or temperature. DFT can also misrank two forms, as r²SCAN puts rutile above anatase, and hcp Co above bcc.", "Ho is calculated as trivalent, with its 4f electrons held in the core, so their moment and levels are left out. Its PAW file is pslibrary's, regenerated with an added f projector that was set by agreement with VASP.", "r²SCAN puts Cu's and Ag's filled d levels too high, so such a compound's gap is typically 0.6 to 1.1 eV too narrow, and can close."], "caution": "Some of these results are doubtful; see the notes after them.", "values": {"sites": {"Ag": {"Vzz_1e21_V_per_m2": 4.1, "asymmetry": 0.37, "Vzz_axis": "along c (towards a neighbouring Se)"}, "Ho": {"Vzz_1e21_V_per_m2": null}, "Se1": {"Vzz_1e21_V_per_m2": -6.7, "asymmetry": 0.94}, "Se2": {"Vzz_1e21_V_per_m2": 7.36, "asymmetry": 0.19}}}, "structure": {"cell": {"a": 5.634, "c": 12.289}, "sites": [["Ag", "4a", 0, 0, 0], ["Ho", "4a", 0, 0, 0.4646], ["Se", "4a", 0, 0, 0.2311], ["Se", "4a", 0, 0, 0.6946]], "relaxed_in": "r²SCAN", "starting_structure": "a calculated one from the Materials Project"}, "ground_state": {"method": "r²SCAN", "program": "our DFT code", "energy_above_hull_meV_per_atom": 35, "magnetic_order_without_4f_moments": "none"}, "notes_on_the_results": {"notes": ["In 10²¹ V/m², Vzz comes out as −2.71 (asymmetry 0.57) at Ho. That isn't given as a value, since the 4f electrons are frozen as a round shell, which leaves out their own gradient.", "By Löwdin's projections, Ag's d orbitals hold 9.93 electrons, and dxy + dx²−y² − (dxz + dyz)/2 − dz² is −0.01, with z along the axis of Vzz. These counts move charge from anions to cations, so they compare only between sites with like neighbours, and to about 0.03 electron. A positive imbalance makes Vzz more positive, but uneven p orbitals, which aren't counted, often outweigh it.", "Where the asymmetry is near 1, Vzz's sign and axis say little.", "The remaining notes are on the crystal's structure and ground state.", "The crystal lies 35 meV per atom above another structure of this formula, one built by analogy with a form of HoAgTe₂, in space group P-42_1m."]}, "run_times": {"this_property": ["Our DFT code, r²SCAN single point with electric field gradients (8 atoms, 200 k-points): 14 s on 4 vCPUs (AMD EPYC).", "Our DFT code, r²SCAN single point (8 atoms, 200 k-points): 20 s on 4 vCPUs (AMD EPYC).", "Together these used 2.3 vCPU-minutes."]}}